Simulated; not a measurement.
{"formula": "SrYCuSe2S", "space_group": "Cmcm", "property": "lattice thermal conductivity", "of": {"temperature_K": 600}, "method": {"name": "the phonons' Boltzmann equation with three-phonon, four-phonon and isotope scattering, and wave-like tunnelling between branches, on forces from r²SCAN", "program": "The DFT code, phono3py 4.13 and FourPhonon 1.3, with our own scripts for the force constants", "known_error": "In our tests near 300 K, some in PBEsol, crystals that were too anharmonic for this method or had imaginary modes came out at 0.3 to 4 times the measured value."}, "notes": ["Se and S are ordered here on sites with like surroundings, over which a real sample may mix them at random. The conductivity is the ordered model's. Scattering by disorder is left out, so the disordered alloy's may be several times lower, above all where it mixes unlike masses.", "Wavevectors q are in the reciprocal axes of the conventional cell. After ≡ comes the shortest equivalent one.", "The remaining notes are on the crystal's structure and ground state.", "r²SCAN puts Cu's and Ag's filled d levels too high, so such a compound's gap is typically 0.6 to 1.1 eV too narrow, and can close."], "caution": "Some of these results are doubtful; see the notes after them.", "values": {"conductivity_W_per_m_K": null}, "structure": {"cell": {"a": 4.041, "b": 13.399, "c": 10.32}, "sites": [["Sr", "4c", 0, 0.2613, 0.25], ["Y", "4a", 0, 0, 0], ["Cu", "4c", 0, 0.5253, 0.25], ["Se", "8f", 0, 0.3586, 0.5661], ["S", "4c", 0, 0.9294, 0.25]], "relaxed_in": "r²SCAN", "starting_structure": "a calculated one from the Open Quantum Materials Database"}, "ground_state": {"method": "r²SCAN", "program": "dft", "energy_above_hull_meV_per_atom": 0, "magnetic_order": "none"}, "notes_on_the_results": {"notes": ["The conductivity isn't settled, since at 600 K the calculated widths of its phonons are on average 8.4% of their frequencies, and we trust this perturbation theory only up to 8%. The fitted force constants give no imaginary phonon.", "The solution itself came to 1.05 W/(m K), as a mean over directions. That and the figures below may be far off, and count as no values. In our tests, crystals that were too anharmonic mostly came out at 0.4 to 0.9 times their measured conductivities, but CuI at 4 times. The force constants were fitted to the forces in 118 randomly displaced supercells, with Born charges found by perturbation theory with r²SCAN.", "By direction, the solution came to 1.50 W/(m K) along a, 0.77 along b and 0.89 along c.", "The heat capacity is 1.76 MJ/(m³ K). In displacements as large as classical thermal motion's, the cubic forces are 28% of the harmonic ones. The strongest bonds set that figure, which says little of a loosely held atom. Over all the modes, most of which carry little heat, the phonons' widths are on average 8.4% of their frequencies. Four-phonon collisions make 21% of the scattering of those that carry the heat.", "Half of the heat is carried by phonons below 45 cm⁻¹, and nine tenths below 138, in a spectrum that reaches 303. Half is carried by free paths of over 8.8 nm, in modes that hold 1.0% of the heat capacity. Half is carried by phonons that are faster than 2.1 km/s, and half by those that live longer than 4.4 ps. These medians follow whichever modes still carry the heat, so more scattering can raise them.", "By frequency, in steps of 20 cm⁻¹ from zero, the shares of the heat are 10, 33, 24, 10, 4, 5, 5, 2, 1 and 2%, with 4% above 200. By branch, counted from the lowest at each wavevector, the first 6 carry 19, 23, 26, 5, 3 and 1%, and the other 30 together 23%.", "These are the 8 modes with the largest shares of the heat on this mesh of 750 wavevectors, each with its number of equivalent wavevectors, its frequency, speed and lifetime, and their joint share: branch 3 at q = (0, 1/5, 0), ×2, 21 cm⁻¹, 4.1 km/s, 35 ps, 4.1%; branch 3 at q = (1/15, 0, 0), ×2, 27 cm⁻¹, 4.8 km/s, 18 ps, 3.4%; branch 2 at q = (1/15, 1/5, 0), ×4, 19 cm⁻¹, 2.5 km/s, 26 ps, 2.2%; branch 3 at q = (1/15, 1/5, 0), ×4, 35 cm⁻¹, 4.5 km/s, 6.9 ps, 1.9%; branch 3 at q = (1/15, 0, 1/5), ×4, 37 cm⁻¹, 4.1 km/s, 7.0 ps, 1.8%; branch 3 at q = (1/15, 1/5, 1/5), ×8, 42 cm⁻¹, 3.8 km/s, 4.4 ps, 1.7%; branch 3 at q = (0, 0, 1/5), ×2, 29 cm⁻¹, 3.9 km/s, 10 ps, 1.6%; branch 2 at q = (1/15, 0, 1/5), ×4, 24 cm⁻¹, 2.6 km/s, 15 ps, 1.6%. The modes nearest Γ also stand for the longer waves that the mesh misses, so their shares, and those of the lowest frequencies, depend on the mesh. The four-phonon rates are sampled at random, so the lifetime and share of a mode that is scattered mostly that way can be far off.", "It would be 26% higher without four-phonon scattering, the same with one isotope of each element, and 1% lower by relaxation times, which treat every collision as resisting the flow. Tunnelling between modes gives 18% of it, or 0.19 W/(m K), which is left out of the shares of the heat above. Our own correction for the longest sound waves, which phono3py's mesh samples poorly, gives 10% of the conductivity. In grains of 100 nm, whose walls scatter every phonon, it is 0.91 W/(m K), or 87% as much. That includes 0.20 W/(m K) of tunnelling, which was calculated again with the walls' scattering added to the modes' widths. Of the heat in those grains, tunnelling aside, half is carried below 51 cm⁻¹ and nine tenths below 150, and the lowest three branches carry 62%. With tunnelling, the conductivity within such a grain is 1.32 W/(m K) along a, 0.62 along b and 0.80 along c. Tunnelling isn't calculated again for the mean values without four-phonon scattering and with one isotope of each element, but is held at 0.19 W/(m K).", "By the fitted force constants, the lowest optical mode at Γ is 63 cm⁻¹, with 34% of its kinetic energy on Sr, 32% on Se and 24% on Y; and the lowest mode of the waves that double the cell, at the zone-boundary point q = (1, 0, 0) ≡ (0, 1, 0), is 26 cm⁻¹, moving the atoms mostly along c, with 41% of its kinetic energy on Se, 27% on Sr and 22% on Y. Under 40 cm⁻¹ the fit can be off by tens of cm⁻¹, and can hide a weak instability. A mode can be low because its atoms are heavy, so these shares needn't show which atom is held most loosely.", "At 600 K its phonons are strongly damped. Heat then also shifts their frequencies, which is left out, and can change the value by a third or more.", "A separate calculation of its harmonic spectrum, by frozen waves, found no imaginary mode at its own wavevectors."]}, "run_times": {"this_property": ["Drawing of randomly displaced supercells: 1 s on 4 vCPUs (Intel Xeon).", "r²SCAN single point, 98 runs: from 11 s (36 atoms, 12 k-points) to 87 s (60 atoms, 24 k-points) on 16 vCPUs (AMD EPYC), summing to 36 min.", "r²SCAN single point, 24 runs: from 29 s to 44 s (both of those: 36 atoms, 2×2×2 k-mesh) on 4 vCPUs (AMD EPYC), summing to 16 min.", "r²SCAN DFPT permittivity and Born charges with their ground state (12 atoms, 81 k-points, further k-points of its own for the field's response): 55 s on 16 vCPUs (AMD EPYC).", "phono3py and FourPhonon, phonon Boltzmann transport with three-phonon scattering and randomly sampled four-phonon processes, after a fit of force constants to given forces (12 atoms, 750 three-phonon q-points): 4.5 min on 16 vCPUs (AMD EPYC).", "Together these used 12 vCPU-hours."]}}